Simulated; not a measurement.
{"formula": "MgHg3Se4", "space_group": "P-43m", "property": "band gap", "method": {"name": "HSE06, without phonons or spin–orbit coupling, but for the values that name the coupling", "program": "dft"}, "notes": ["The change that spin–orbit coupling makes to the gap is from HSE06 made self-consistent with it.", "In our tests on 16 gaps under 4 eV, HSE06 with the coupling was 0.2 eV narrower than measured on average, and it can be 1 eV narrower in an ionic crystal.", "The remaining notes are on the crystal's structure and ground state.", "The ground state's two gaps alone don't show whether spin–orbit coupling has inverted the bands."], "structure": {"cell": {"a": 6.089}, "sites": [["Mg", "1a", 0, 0, 0], ["Hg", "3c", 0, 0.5, 0.5], ["Se", "4e", 0.2437, 0.2437, 0.2437]], "relaxed_in": "r²SCAN+rVV10", "starting_structure": "a calculated one, made by putting other elements into a structure from the Materials Project or the Crystallography Open Database and relaxing it with the learned potential PET-OMat"}, "values": {"band_gap_eV": 0.76, "gap_type": "direct", "valence_top_at": "Γ", "conduction_bottom_at": "Γ", "least_direct_gap_eV": 0.76, "band_gap_with_spin_orbit_eV": 0.64, "least_direct_gap_with_spin_orbit_eV": 0.64}, "ground_state": {"method": "r²SCAN+rVV10", "program": "dft", "energy_above_hull_meV_per_atom": 37, "band_gap_eV": 0.29, "band_gap_with_spin_orbit_eV": 0.19, "magnetic_order": "none"}, "notes_on_the_results": {"on_the_method": {"known_error": "In our tests on 27 semiconductors to which it gave under 1 eV, HSE06 missed the measured gap by 0.2 eV on average."}}, "run_times": {"this_property": ["HSE06 single point with band energies, 2 runs (8 atoms, 5×5×5 k-mesh): 39 s (bands at 3 k-points) and 61 s (bands at 2 k-points) on 16 vCPUs (AMD EPYC).", "HSE06+SOC single point with band energies, 2 runs (8 atoms, 5×5×5 k-mesh): 4.1 min (bands at 1 k-point) and 6.0 min (bands at 3 k-points) on 32 vCPUs.", "Together these used 5.8 vCPU-hours."]}}